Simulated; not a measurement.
{"formula": "La3CoBi", "space_group": "Pnma", "property": "magnetic ground state among collinear orders", "method": {"name": "r²SCAN+rVV10", "program": "dft", "known_error": "On metals of V to Ni other than oxides and halides in our tests, it told rightly whether a magnet has a net moment or is an antiferromagnet in 82 of 96, made strong magnets' net moments 14% too large on average, and gave moments to 13 of 22 that have no magnetic order. Its competing phases and elements may have used any of our builds. Put on one zero, their energies agreed within 0.13 meV per atom in nine of ten, but about one magnetic run in fifty ended in another state."}, "notes": ["The moments are spins alone, and a site's is that within a sphere whose radius is about 0.4 of its atom's shortest bond.", "A label such as La1 counts that element's sites, in the structure's order.", "The values with spin–orbit coupling rest on a further run, with no atom moved and the spins started along c. All the others leave it out.", "r²SCAN puts the magnetic metals Cr, Fe and Co too low in energy beside many of their compounds, so one that has been made can seem unstable, most of all where that element is among its competing phases.", "Plain r²SCAN's moments in the antiferromagnetic metals that we tested were about right where the measured ones are large, but 1 to 2 μB too high where those are about 2 μB or less. Plain r²SCAN also gives moments, small or large, to many metals that have no magnetic order."], "caution": "Some of these results are doubtful; see the notes after them.", "structure": {"cell": {"a": 8.477, "b": 4.696, "c": 15.124}, "sites": [["La", "4c", 0.0388, 0.25, 0.0934], ["La", "4c", 0.1452, 0.25, 0.505], ["La", "4c", 0.286, 0.25, 0.7973], ["Co", "4c", 0.175, 0.25, 0.9367], ["Bi", "4c", 0.4217, 0.25, 0.1805]], "relaxed_in": "r²SCAN+rVV10", "starting_structure": "a guess, made by putting other elements into another crystal's structure, and relaxing or resizing it with learned potentials"}, "values": {"magnetic_order": "antiferromagnetic", "kind_of_order_is_decided_in_this_method": false, "net_moment_μB_per_formula_unit": 0.0, "site_moments_μB": {"La1": [0.05, -0.05], "Co": [0.15, -0.15]}, "with_spin_orbit": {"sizes_of_spin_moments_μB": {"Co": 0.14}}, "without_it_on_the_same_k_points": {"sizes_of_spin_moments_μB": {"Co": 0.16}}, "list_of_orders": [{"order": "the ground state's order (spins opposed in all of the Co–Co pairs at 6.29 Å)", "energy_meV_per_magnetic_atom": -4.0}, {"order": "no moments", "energy_meV_per_magnetic_atom": 0}]}, "ground_state": {"method": "r²SCAN+rVV10", "program": "dft", "energy_above_hull_meV_per_atom": 1}, "notes_on_the_results": {"notes": ["By their coarse meshes of k-points, the list's energies can be several meV off.", "The magnetic order is undecided, since the lowest states are too close to rank with confidence. The values are for one of them. Spins are parallel out to 4.70 Å, and opposed in all of the Co–Co pairs at 6.29 Å and in half at 7.06 Å. Only some starts reach its moments, and DFT often gives such a metal moments that the real one lacks, so this one's may not be real.", "This is the lowest state found from 12 collinear starts. The list's distances and energies, per Co, are from rougher runs with fewer k-points, on the structure relaxed from parallel spins. With the full k-points, and relaxed only where that promised a gain, this state lies 1.9 meV per Co below the state without moments. Relaxing this order promised next to no gain, so its structure is the one to which the parallel start relaxed."]}}